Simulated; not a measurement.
{"formula": "TlCuMnTe2Se", "space_group": "P2_1/m", "property": "Bader charges", "method": {"name": "r²SCAN+rVV10, with Bader's analysis of the density", "program": "our DFT code", "known_error": "In our tests on over 100 crystals, our DFT code's and VASP's mean charges of an element differed by 0.01 e in the median, and by about 0.3 e at most, in perchlorates, where our DFT code's match a calculation with all the electrons."}, "notes": ["Sites are numbered by element in the order of the structure's list, and are given only where an element's atoms differ by 0.05 e or more.", "A Bader charge is not an oxidation state: in a salt it's usually smaller, and in an alloy it also counts how the atoms share the space.", "Our own script averages the atoms' charges, and gives any maximum of the density on a bond between two like atoms of a non-metal or metalloid to those atoms.", "Electrons between the atoms, as in an electride, count as an atom's unless the density has a maximum there.", "The values leave out spin–orbit coupling.", "The remaining notes are on the crystal's structure and ground state.", "Without a U, r²SCAN+rVV10 can turn an insulating sulfide or selenide with moments into a metal, as r²SCAN did GaV₄S₈ in our tests, though most such metals had no gap in HSE06 either.", "r²SCAN+rVV10 can give a metal moments that are too large, or that the real one lacks, and can choose the wrong order."], "values": {"mean_charges_e": {"Tl": 0.51, "Cu": 0.19, "Mn": 1.04, "Te": -0.48, "Se": -0.79}, "charges_of_unlike_sites_e": {"Te1": -0.53, "Te2": -0.43}, "mean_basin_volumes_Å3": {"Tl": 28.8, "Cu": 14.1, "Mn": 11.8, "Te": 34.1, "Se": 26.8}}, "structure": {"cell": {"a": 8.351, "b": 3.913, "c": 9.755, "beta": 110.05}, "sites": [["Tl", "2e", 0.2471, 0.25, 0.2393], ["Cu", "2e", 0.4305, 0.25, 0.9132], ["Mn", "2e", 0.8306, 0.25, 0.3564], ["Te", "2e", 0.3984, 0.25, 0.6373], ["Te", "2e", 0.758, 0.25, 0.0569], ["Se", "2e", 0.9626, 0.25, 0.6312]], "relaxed_in": "r²SCAN+rVV10", "starting_structure": "a calculated one from the Open Quantum Materials Database"}, "ground_state": {"method": "r²SCAN+rVV10", "program": "our DFT code", "energy_above_hull_meV_per_atom": 44, "magnetic_order": "ferromagnetic"}, "run_times": {"this_property": ["Our DFT code, r²SCAN+rVV10 single point with Bader charges (12 atoms, 320 k-points, spin-polarised): 2.5 min on 16 vCPUs (Intel Xeon)."]}}